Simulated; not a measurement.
{"material": "BaRhGe3", "space_group": "I4mm (107)", "method": "Plane-wave PAW DFT in our DFT code, on a perfect, fully ordered crystal, which may really be disordered, or stable only at another pressure or temperature. The main method, r²SCAN, relaxed it at 0 K within its space group, and searched its primitive cell for a lower electronic or magnetic state. Its Fermi surface is in r²SCAN, PBEsol, LAK (the meta-GGA of Lebeda, Aschebrock and Kümmel), HSE06 and r²SCAN with spin–orbit coupling, all from that structure and any moments, with no further search. Spin–orbit coupling is left out unless it's named. The interpolated bands were cut into sheets at a row of energies, for a thermal mean at 295 K, and Chambers's formula was summed over the electrons' semiclassical orbits on them, without magnetic breakdown. Except in any section on phonons, the scattering isn't calculated. Every state is assumed to have either the same mean free path λ or the same relaxation time, whose size then cancels from the weak-field Hall coefficient. In r²SCAN with spin–orbit coupling the sheets are the program's coarser ones, since the run with the usual ones failed. The Hall tensors for assumed scattering in r²SCAN with spin–orbit coupling, at 295 K, and any bands' parts of them, come instead from further runs, in which our own code summed the weak-field limit of Chambers's formula over the sheets' triangles, with no orbits. Those sheets were cut at the usual accuracy, though in r²SCAN with spin–orbit coupling without the program's optional refinement.", "definitions": "The Hall tensor R is that of E = (R B) × J, and is negative for electrons. Its mean is a third of its trace. The Hall density is 1/|eR|, from that mean, and counts the carriers only for a single round pocket. ρλ is the resistivity times an equal path, and its mean is that of the mean conductivity. The Hall mobility is the size of the mean R over the mean resistivity, so in an anisotropic metal it mixes directions. It's left out where the anisotropy is extreme, or puts it above the mobility for every choice of axes. The ballistic conductance is per area of the named plane. x lies along a, y in the plane of a and b, and z at right angles to both.", "tests": "Our tests, as shares of a Hall tensor's largest component (or of 0.5e-10 m³/C, if that is more), for assumed scattering: in the main method, finer meshes and sheets moved about 4,000 metals' tensors at 0 K by a median 0.3%, about one in 100 by over 10%, and the worst by 56%. Our own sum over the triangles stands in for the orbits where the usual sheets failed, where ρλ differs over tenfold between directions, or where the tensors at 0 and 295 K lie very far apart. In PBEsol, VASP with BoltzTraP2 repeated 131 cells of up to 8 atoms within a median 2.5% for equal paths and 5% for equal times, though a tenth were over about 20% off, and the worst 73%. The finer settings moved the mean transverse magnetoresistance at 100 T nm by a median 0.3% of itself and up to 20%, where it's over 0.001%. HSE06's k-mesh is twice as coarse as the others', and neither it nor the phonons' meshes were tested.", "lab_check": "Our Hall coefficients missed their lab check, which was fixed beforehand for equal paths. In 15 nonmagnetic compounds at room temperature, two of them silicides and none an aluminide, the main method's differed from the measured ones by a median 59%, with one sign wrong, and 5 of 14 elements' signs were wrong too. For equal times the compounds' differed by 57%, with no sign wrong. With the phonons' own scattering they differed by 39%, with no sign wrong, in the 14 that gave a value. Most of the measurements are of films or were read off figures, and three doubtful ones were left out. Other studies of three of our worst misses, which we looked for only afterwards, differ from those used by up to tenfold and lie nearer to ours, so these figures may overstate our errors up to twofold.", "series": ["Crystals in I4mm with 1 Ba, 1+2 Ge and 1 X in the primitive cell: Hall coefficients"], "doubts": ["Some of these results are doubtful; see the notes after them."], "with_the_phonons'_scattering": "Its phonons weren't calculated, so its stability is unchecked too.", "Hall_coefficient_at_295_K_for_assumed_scattering_1e-10_m3_C": {"r²SCAN": {"equal_mean_free_paths": {"field along a": -0.89, "field along c": 2.4, "mean": 0.206}, "equal_relaxation_times": {"field along a": 2.44, "field along c": 2.84, "mean": 2.57}}, "PBEsol": {"equal_mean_free_paths": {"field along a": -0.597, "field along c": 2.23, "mean": 0.345}, "equal_relaxation_times": {"field along a": 2.17, "field along c": 2.66, "mean": 2.33}}, "LAK": {"equal_mean_free_paths": {"field along a": -0.961, "field along c": 2.5, "mean": 0.191}, "equal_relaxation_times": {"field along a": 2.25, "field along c": 2.88, "mean": 2.46}}, "HSE06": {"equal_mean_free_paths": {"field along a": 0.47, "field along c": 2.71, "mean": 1.22}, "equal_relaxation_times": {"field along a": 2.67, "field along c": 2.39, "mean": 2.58}}, "r²SCAN with spin–orbit coupling": {"equal_mean_free_paths": {"field along a": -0.715, "field along c": 2.83, "mean": 0.466}, "equal_relaxation_times": {"field along a": 2.52, "field along c": 3.18, "mean": 2.74}}}, "its_mean_for_equal_paths": {"sign": "All 5 methods with a value have it positive, though they share that assumption.", "range_across_methods_1e-10_m3_C": 1.03, "as_percent_of_their_mean_size": 210.0}, "from_that_mean": {"PBEsol": {"sign": "as of holes", "Hall_density_1e22_per_cm3": 18.1, "Hall_density_per_atom": 3.84, "Hall_mobility_for_each_nm_of_path_cm2_V_s": 0.172}, "HSE06": {"sign": "as of holes", "Hall_density_1e22_per_cm3": 5.12, "Hall_density_per_atom": 1.09, "Hall_mobility_for_each_nm_of_path_cm2_V_s": 0.583}, "r²SCAN with spin–orbit coupling": {"sign": "as of holes", "Hall_density_1e22_per_cm3": 13.4, "Hall_density_per_atom": 2.84, "Hall_mobility_for_each_nm_of_path_cm2_V_s": 0.231}}, "by_band_in_r²SCAN_for_equal_paths": {"about": "The bands near the Fermi level, upwards in energy, but for those with next to no part. Two that a screw axis sticks together on a face of the zone count as one.", "bands": [{"percent_of_the_conductivity": 0.1, "part_of_the_mean_Hall_coefficient_1e-10_m3_C": 0.084}, {"percent_of_the_conductivity": 21.5, "part_of_the_mean_Hall_coefficient_1e-10_m3_C": 1.9}, {"percent_of_the_conductivity": 68.0, "part_of_the_mean_Hall_coefficient_1e-10_m3_C": 1.12}, {"percent_of_the_conductivity": 10.3, "part_of_the_mean_Hall_coefficient_1e-10_m3_C": -2.9}]}, "magnetoresistance": {"about": "The rise of the resistivity in a field, in % and to no finer than 0.001, for equal paths. It depends only on the field times the path. A mean is over fields and currents along x, y and z. These values have no lab check.", "transverse_mean": {"r²SCAN": {"100 T nm": 1.1, "1000 T nm": 28.0}, "PBEsol": {"100 T nm": 1.1, "1000 T nm": 29.0}, "LAK": {"100 T nm": 0.97, "1000 T nm": 28.0}, "HSE06": {"100 T nm": 0.86, "1000 T nm": 26.0}, "r²SCAN with spin–orbit coupling": {"100 T nm": 1.1, "1000 T nm": 28.0}}, "longitudinal_mean": {"r²SCAN": {"100 T nm": 0.48, "1000 T nm": 12.0}, "PBEsol": {"100 T nm": 0.46, "1000 T nm": 12.0}, "LAK": {"100 T nm": 0.46, "1000 T nm": 12.0}, "HSE06": {"100 T nm": 0.27, "1000 T nm": 8.6}, "r²SCAN with spin–orbit coupling": {"100 T nm": 0.47, "1000 T nm": 12.0}}, "in_r²SCAN_at_100_T_nm": {"field along x": {"current along x": 0.63, "current along y": 1.4, "current along z": 0.74}, "field along y": {"current along x": 1.4, "current along y": 0.63, "current along z": 0.74}, "field along z": {"current along x": 1.0, "current along y": 1.0, "current along z": 0.18}}}, "Fermi_surface": {"r²SCAN": {"rho_lambda_1e-16_ohm_m2": {"along a": 22.3, "along c": 16.7, "mean": 20.1}, "mean_speed_1e5_m_s": 6.45, "ballistic_conductance_1e15_S_m2": {"(001)": 0.402, "(100)": 0.343, "(110)": 0.335, "(101)": 0.37, "(111)": 0.349}}, "PBEsol": {"rho_lambda_1e-16_ohm_m2": {"along a": 22.4, "along c": 16.7, "mean": 20.1}, "mean_speed_1e5_m_s": 6.16, "ballistic_conductance_1e15_S_m2": {"(001)": 0.404, "(100)": 0.342, "(110)": 0.336, "(101)": 0.367, "(111)": 0.349}}, "LAK": {"rho_lambda_1e-16_ohm_m2": {"along a": 22.0, "along c": 16.6, "mean": 19.8}, "mean_speed_1e5_m_s": 6.58, "ballistic_conductance_1e15_S_m2": {"(001)": 0.406, "(100)": 0.347, "(110)": 0.338, "(101)": 0.374, "(111)": 0.353}}, "HSE06": {"rho_lambda_1e-16_ohm_m2": {"along a": 23.2, "along c": 17.4, "mean": 20.9}, "mean_speed_1e5_m_s": 7.48, "ballistic_conductance_1e15_S_m2": {"(001)": 0.386, "(100)": 0.329, "(110)": 0.321, "(101)": 0.354, "(111)": 0.334}}, "r²SCAN with spin–orbit coupling": {"rho_lambda_1e-16_ohm_m2": {"along a": 22.5, "along c": 16.7, "mean": 20.2}, "mean_speed_1e5_m_s": 6.35, "ballistic_conductance_1e15_S_m2": {"(001)": 0.401, "(100)": 0.341, "(110)": 0.332, "(101)": 0.368, "(111)": 0.346}}}, "at_0_K": {"Hall_coefficient_1e-10_m3_C": {"r²SCAN": {"equal_mean_free_paths": {"field along a": -1.68, "field along c": 2.28, "mean": -0.36}, "equal_relaxation_times": {"field along a": 2.45, "field along c": 2.82, "mean": 2.57}}}, "largest_change_of_a_component_with_finer_meshes_and_sheets_in_r²SCAN": {"equal_mean_free_paths": {"1e-10_m3_C": 0.005, "percent_of_the_largest_component": 0.2}, "equal_relaxation_times": {"1e-10_m3_C": 0.006, "percent_of_the_largest_component": 0.2}}}, "copper_calculated_likewise": {"Hall_coefficient_at_295_K_1e-10_m3_C": {"with_the_phonons'_scattering": {"r²SCAN": -0.399, "PBEsol": -0.389, "RPBE": -0.477}, "equal_mean_free_paths": {"r²SCAN": -0.357, "PBEsol": -0.358, "LAK": -0.35, "HSE06": -0.375}, "equal_relaxation_times": {"r²SCAN": -0.452, "PBEsol": -0.453, "LAK": -0.444, "HSE06": -0.472}}, "transverse_magnetoresistance_at_100_T_nm_percent": {"r²SCAN": 0.027, "PBEsol": 0.027, "LAK": 0.027, "HSE06": 0.028}}, "structure_in_r²SCAN": {"conventional_cell": {"lengths_A": [4.5428, 4.5428, 10.2879], "angles_deg": [90.0, 90.0, 90.0]}, "primitive_vectors_A": [[-2.2714, 2.2714, 5.1439], [2.2714, -2.2714, 5.1439], [2.2714, 2.2714, -5.1439]], "fractional_sites": [["Ba", 0.0001, 0.0001, 0.0], ["Rh", 0.3497, 0.3497, 0.0], ["Ge", 0.5937, 0.5937, 0.0], ["Ge", 0.7481, 0.2481, 0.5], ["Ge", 0.2481, 0.7481, 0.5]]}, "notes_on_the_results": {"doubts": ["For a field along at least one axis, the Hall coefficient's sign depends on the scattering.", "In r²SCAN its bands' parts of the mean Hall coefficient for equal paths nearly cancel, so unequal scattering could change even its sign."]}, "run_times": ["r²SCAN relaxation of the crystal, with a search for lower electronic states, in our DFT code (5 atoms): 485 s on 32 vCPUs (Intel Xeon).", "r²SCAN Fermi sheets at 295 K, with their orbits in a magnetic field, in our DFT code (5 atoms): 146 s on 16 vCPUs (Intel Xeon).", "r²SCAN Fermi sheets at 0 K, with their orbits in a magnetic field, in our DFT code, 2 runs (5 atoms): 17 to 44 s each on 16 vCPUs (AMD EPYC).", "PBEsol Fermi sheets at 295 K, with their orbits in a magnetic field, in our DFT code (5 atoms): 94 s on 16 vCPUs (Intel Xeon).", "LAK Fermi sheets at 295 K, with their orbits in a magnetic field, in our DFT code (5 atoms): 64 s on 16 vCPUs (AMD EPYC).", "HSE06 Fermi sheets at 295 K, with their orbits in a magnetic field, in our DFT code (5 atoms): 187 s on 16 vCPUs (Intel Xeon).", "r²SCAN with spin–orbit coupling Fermi sheets at 295 K, with their orbits in a magnetic field, in our DFT code, in which at least one calculation stopped for want of memory: 133 s on 16 vCPUs (Intel Xeon).", "r²SCAN with spin–orbit coupling Fermi sheets at 295 K, with their orbits in a magnetic field, in our DFT code (5 atoms): 77 s on 16 vCPUs (Intel Xeon).", "r²SCAN with spin–orbit coupling Fermi sheets at 295 K, for the sum over their triangles, in our DFT code (5 atoms): 188 s on 16 vCPUs (AMD EPYC)."]}